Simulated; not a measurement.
{"title": "Selective deposition: the packing of a layer of OctPO₃H₂ [octylphosphonic acid] on amorphous Si₃N₄ with 4.3 NH₂ and 4.3 NH per nm²", "series": [{"series": "Selective deposition: a layer of OctPO₃H₂ [octylphosphonic acid] on each surface", "what_changes": "the surface"}, {"series": "Selective deposition: a layer of each inhibitor on amorphous Si₃N₄ with 4.3 NH₂ and 4.3 NH per nm²", "what_changes": "the inhibitor"}], "layer": "a layer of PC₈H₁₈O₃ from OctPO₃H₂, held by O–Si bonds, in place of some of the face's NH₂", "equation": "OctPO₃H₂ + NH₂* → PC₈H₁₈O₃* + NH₃", "notation": "A star marks what is bound to the surface.", "method": {"slab": "The slab was cut from a glass that learned NEP potentials quenched from the melt, and that r²SCAN+rVV10 relaxed to zero stress. Its lower part is held, and the cut bonds there are capped with H. The learned PET-MAD-S 1.6 annealed both the glass and the slab's top, and r²SCAN+rVV10 then chose among several forms. For this record DFT relaxed all but the 39 held atoms of the slab's 105 (Si₃₁N₄₆H₂₈), in a periodic cell of 10.73 by 10.87 Å at 87° (1.16 nm²) that is 35 Å high.", "dft": "Plane-wave PAW DFT, with a cutoff of 540 eV (around which the plane waves fade out), the Γ point alone, Gaussian smearing of 0.01 eV and a dipole correction. Each gas is one molecule in a box, at the same cutoff. Structures were converged on r²SCAN+rVV10's own forces, nearly always to 0.04 eV/Å, and to 0.1 unless a doubt says otherwise, by our optimiser, in which a learned potential only chooses the next point. Each energy is then a single point with a search for lower electronic states, magnetic ones included. The values in HSE06-D3(BJ), optB88-vdW, rev-vdW-DF2 and ωB97M-V are such single points on r²SCAN+rVV10's structures, and not those methods' own minima or saddles.", "form": "Its form is the product of a first reaction on the clean face: condensation of its O–H with the face's N–H group. Our rule on r²SCAN+rVV10's rates picked it as the likeliest to last, of the forms that were calculated.", "search": "Molecules were added one at a time, from 405 starts in all, which the potential PET-MAD (PET-MAD-S 1.6, learned from r²SCAN without spin), with D3(BJ) added, relaxed and ranked. In that search each took the lowest site that was left, and the earlier ones kept theirs, though DFT may have preferred other sites at each coverage. The best were also annealed from 450 K with a second learned potential. At each listed coverage DFT took a few steps from the best few of each search, and relaxed the lowest. A lower packing may exist.", "lower_forms": "In r²SCAN+rVV10, the search for a precursor's reactions on this layer found the cell with 4 molecules 0.35 eV lower and the layer with a hole 0.35 eV lower. DFT relaxed each such form, in which molecules or protons have moved. The energies below are the lowest forms', but the structures, their other properties and the run times are the first search's. ωB97M-V wasn't run on all those forms, so some energies lack it."}, "known_errors": ["This method's transition states missed our check against measurements: r²SCAN+rVV10 put 18 of 19, mostly of small molecules on silicon and metals, lower against the gas than experiments do, and was off by 0.38 eV on average (76% of their mean size, or 3.7 decades in a rate at 250 °C), and rev-vdW-DF2 by 0.30 eV (59%). A second check judged r²SCAN+rVV10's mean errors by pass marks that we fixed beforehand. Its measurements are mostly of small molecules, and its desorptions mostly of weakly bound ones, near 200 K. The 55 free-energy barriers to desorption from metals were 22% off, mostly too high, which passes, but is no better than guessing one value for all (rev-vdW-DF2 was 30% off, mostly too low, and misses). Without Au and Ag r²SCAN+rVV10's error is 32%, which would miss. The 31 on bare oxides and graphite were 18% off, which passes (rev-vdW-DF2 was 29% off, and misses). The 20 prefactors of desorption were 1.5 decades off, mostly too high, which only just passes, but is no better than guessing one value for all. The 16 free-energy barriers to a first reaction on metals were 26% off, mostly too low, which misses (rev-vdW-DF2 was 26% off, mostly too low, and misses). The 14 free-energy barriers to a layer's decomposition on metals were 51% off, mostly too high, which misses, and is no better than guessing one value for all (rev-vdW-DF2 was 50% off, and misses). The worst was four times too high, in a perfect layer that left its fragments no free site, and 3 more layers gave no value. The 10 chances that a precursor reacts at a collision were 4.2 decades off, too high in 8, which misses, and is no better than guessing one value for all (rev-vdW-DF2 was 4.0 decades off, too high in 8, and misses). About half of those references are our estimates from the dose that saturates a face, whereas the calculation is for its best site. The 12 chances that H₂ or CH₄ reacts at a collision with a metal were 1.6 decades off, too high in 12, which passes (rev-vdW-DF2 was 1.0 decades off, too high in 10, and passes). The 43 full layers' densities were 27% off, which misses. On metals the outcome was right for 42 of 43 molecules that react on heating, and 18 of 27 that leave whole, which misses. Another 5 of its slowest cases hadn't ended. No rate was checked for a precursor of Mo, Ru or Hf, on a native oxide, or for any precursor on a layer.", "Of 30 random early layers that were searched again, twice as hard and from another seed, 28 (nine on conductors) were compared in r²SCAN+rVV10, as the other two had since been given another form. The full layer's count changed in 10 (36%), by one molecule in seven and by two in three, so its density is rough. At the same coverage the mean energy of adding moved by 0.05 eV on average (4% of its mean size), either way. The first molecule's moved by over 0.1 eV in five, and by 0.69 eV (32%) at most.", "This is one patch of 1.2 nm² of one glass, whose sites differ from each other and from other patches'. Its top has tetrahedra that share an edge, which may be unusually reactive.", "Every molecule takes one form, that of the first on the clean face, and counts only if it lies about as close to the face as that. Later reactions, such as further bonds to the face or cross-links, are left out, as are the barriers to adding each molecule. The cell holds a whole number of molecules, so the density comes in steps of 0.86 per nm². A real layer has disorder and gaps that so small a cell can't show.", "Energies are electronic ones, extrapolated to no smearing, with no zero-point, thermal or entropy terms and no spin–orbit coupling. They hold for this slab and coverage, and the slab's size wasn't varied for this case.", "These are calculated steps on ideal slabs, and no forecast of whether or where a film grows, even where the methods agree. A rule that we built on such steps called 22 of 50 published cases of selective deposition rightly (44%), where always saying “no selectivity” gets 25.", "The Si₃N₄ slab isn't in its lowest form. The values here count from the slab as it was prepared, unless they say otherwise."], "coverages": {"about": "An energy of adding is the equation's, for each molecule that was added since the row before, and is negative where that is favourable. Heights are those of each molecule's top atom above the clean face's four highest heavy atoms. The hidden share and the widest opening (a circle's diameter) are of the molecules' van der Waals spheres, seen from straight above. The spacing is the mean distance to the nearest molecule's foot. Charges are Bader's, for each molecule's largest fragment. All but the energies are r²SCAN+rVV10's.", "in_order": [{"molecules": 0, "per_nm2": 0.0, "protons_on_the_face": {"N–H": 15}, "dipole_e_Å": 0.48, "levels_from_the_vacuum_eV": {"highest_filled": -4.53, "lowest_empty": -0.76}}, {"molecules": 1, "per_nm2": 0.9, "energy_of_adding_eV": {"r²SCAN+rVV10": -1.85, "rev-vdW-DF2": -1.72, "optB88-vdW": -2.02, "HSE06-D3(BJ)": -2.02, "ωB97M-V": -1.92}, "bonds_to_the_face": {"O–Si": {"for_each_molecule": 1.0, "mean_Å": 1.68}}, "hydrogen_bonds": {"the face's N–H to its O": {"for_each_molecule": 2.0, "mean_Å": 2.06}, "its O–H to the face's N": {"for_each_molecule": 1.0, "mean_Å": 1.66}}, "heights_Å": [4.0], "spacing_Å": 10.7, "hidden_share": 0.54, "widest_opening_Å": 4.3, "charge_e": -0.95, "protons_on_the_face": {"N–H": 13}, "dipole_e_Å": 0.22, "levels_from_the_vacuum_eV": {"highest_filled": -4.93, "lowest_empty": -0.92}}, {"molecules": 2, "per_nm2": 1.7, "bonds_to_the_face": {"O–Si": {"for_each_molecule": 1.0, "mean_Å": 1.66}}, "hydrogen_bonds": {"the face's N–H to its O": {"for_each_molecule": 2.0, "mean_Å": 1.92}}, "formulas_after_protons_moved": {"PC₈H₁₈O₃": 1, "PC₈H₁₇O₃": 1}, "heights_Å": [5.1, 5.4], "spacing_Å": 5.7, "hidden_share": 0.93, "widest_opening_Å": 0.9, "charge_e": -1.28, "protons_on_the_face": {"N–H": 12}, "dipole_e_Å": -0.12, "levels_from_the_vacuum_eV": {"highest_filled": -5.48, "lowest_empty": -1.38}}, {"molecules": 3, "per_nm2": 2.6, "bonds_to_the_face": {"O–Si": {"for_each_molecule": 1.0, "mean_Å": 1.67}}, "hydrogen_bonds": {"the face's N–H to its O": {"for_each_molecule": 2.3, "mean_Å": 2.06}}, "formulas_after_protons_moved": {"PC₈H₁₇O₃": 1, "PC₈H₁₈O₃": 2}, "heights_Å": [5.6, 7.6, 7.8], "spacing_Å": 5.1, "hidden_share": 0.98, "widest_opening_Å": 0.5, "charge_e": -1.14, "protons_on_the_face": {"N–H": 10}, "dipole_e_Å": -0.08, "levels_from_the_vacuum_eV": {"highest_filled": -5.39, "lowest_empty": -1.38}}, {"molecules": 4, "per_nm2": 3.4, "energy_of_adding": "In r²SCAN+rVV10 it's -1.05 eV between the first search's packings, and -1.40 between the lowest forms found. What lowered one of the two cells may lower the other too, so it probably lies between those.", "bonds_to_the_face": {"O–Si": {"for_each_molecule": 1.0, "mean_Å": 1.65}}, "hydrogen_bonds": {"the face's N–H to its O": {"for_each_molecule": 1.2, "mean_Å": 1.94}}, "formulas_after_protons_moved": {"PC₈H₁₈O₃": 3, "PC₈H₁₇O₃": 1}, "heights_Å": [7.3, 9.5, 10.1, 10.2], "spacing_Å": 4.2, "hidden_share": 1.0, "widest_opening_Å": 0.2, "charge_e": -1.06, "protons_on_the_face": {"N–H": 8}, "dipole_e_Å": -0.45, "levels_from_the_vacuum_eV": {"highest_filled": -5.97, "lowest_empty": -1.87}}, {"molecules": 5, "per_nm2": 4.3, "is": "the full layer", "bonds_to_the_face": {"O–Si": {"for_each_molecule": 1.0, "mean_Å": 1.64}}, "hydrogen_bonds": {"the face's N–H to its O": {"for_each_molecule": 0.8, "mean_Å": 1.86}}, "formulas_after_protons_moved": {"PC₈H₁₈O₃": 4, "PC₈H₁₇O₃": 1}, "heights_Å": [9.8, 10.1, 10.2, 10.7, 11.3], "spacing_Å": 3.4, "hidden_share": 1.0, "widest_opening_Å": 0.0, "charge_e": -1.02, "protons_on_the_face": {"N–H": 6}, "dipole_e_Å": -0.5, "levels_from_the_vacuum_eV": {"highest_filled": -6.05, "lowest_empty": -1.99}}]}, "full_layer": {"criterion": "By our own criterion the layer is full once further molecules would each gain over 0.9 eV less than the first, on average. That is, roughly and within bounds of our own, how much more weakly a molecule could bind and still be taken up and stay at 200 °C.", "molecules": 5, "per_nm2": 4.3, "beyond": "The search saw no open site left of the sort that this form needs.", "count_by_each_method_among_the_listed_coverages": {"r²SCAN+rVV10": 5, "rev-vdW-DF2": 5, "optB88-vdW": 5, "HSE06-D3(BJ)": 5}}, "values": [{"quantity": "the energy of adding the first molecule", "eV": {"r²SCAN+rVV10": -1.85, "rev-vdW-DF2": -1.72, "optB88-vdW": -2.02, "HSE06-D3(BJ)": -2.02, "ωB97M-V": -1.92}, "agreement": "The slab's 5 methods with dispersion agree on the sign, and span 0.30 eV, or 16% of r²SCAN+rVV10's value."}, {"quantity": "the mean energy of adding a molecule, up to the full layer", "eV": {"r²SCAN+rVV10": -1.71, "rev-vdW-DF2": -1.6, "optB88-vdW": -1.97, "HSE06-D3(BJ)": -1.78, "ωB97M-V": -1.81}, "agreement": "The slab's 5 methods with dispersion agree on the sign, and span 0.37 eV, or 22% of r²SCAN+rVV10's value."}], "structure": {"about": "The full layer as r²SCAN+rVV10 relaxed it, in Å, without the hydrogens on carbon. The vacuum lies along +z.", "cell_in_the_plane": [[10.73, 0.0], [0.59, 10.85]], "molecules": ["C 5.85 9.92 23.40; C 5.15 10.13 22.06; C 5.13 8.87 21.20; C 4.35 9.04 19.90; C 4.30 7.75 19.08; C 3.43 7.85 17.83; C 3.43 6.54 17.06; C 2.59 6.60 15.79; P 2.82 5.14 14.78; O 4.09 5.17 14.02; O 2.66 3.94 15.76; O 1.53 5.06 13.82; H 3.14 3.09 15.43", "C 8.87 5.28 23.69; C 7.81 5.55 22.63; C 7.57 4.36 21.72; C 6.42 4.56 20.75; C 6.21 3.40 19.78; C 4.92 3.55 19.00; C 4.72 2.53 17.88; C 5.61 2.89 16.68; P 5.34 1.81 15.28; O 5.84 0.40 15.47; O 3.84 1.87 14.98; O 6.14 2.47 14.04; H 3.01 0.78 15.70", "C 4.87 3.95 24.77; C 3.69 4.17 23.83; C 3.41 2.96 22.94; C 2.30 3.19 21.93; C 2.10 2.01 20.99; C 1.23 2.34 19.79; C 1.22 1.23 18.74; C 0.56 1.71 17.44; P 0.87 0.65 16.04; O 2.35 0.17 16.17; O -0.07 -0.49 15.86; O 0.83 1.66 14.79; H 0.06 -1.47 14.62", "C 11.77 8.84 23.75; C 12.00 8.60 22.27; C 11.04 7.57 21.68; C 11.26 7.33 20.19; C 10.31 6.31 19.58; C 10.59 6.06 18.10; C 9.62 5.09 17.44; C 10.00 4.74 15.99; P 8.73 3.65 15.32; O 8.48 2.51 16.22; O 7.55 4.62 14.93; O 9.12 3.14 13.88; H 7.22 5.36 15.54", "C 9.59 12.30 24.29; C 10.04 12.15 22.84; C 9.07 11.33 22.01; C 9.45 11.21 20.54; C 8.56 10.25 19.77; C 8.93 10.08 18.30; C 8.01 9.07 17.64; C 8.30 8.81 16.15; P 6.90 7.91 15.49; O 6.68 6.63 16.21; O 5.68 8.88 15.54; O 7.09 7.63 13.94; H 5.93 9.90 15.56"], "atoms_of_the_face_that_they_are_bonded_to": "Si 9.42 2.79 12.32; Si 6.42 1.74 12.59; Si 1.45 4.27 12.35; Si 7.91 7.54 12.54; Si 1.27 1.40 13.22; N 0.89 8.68 13.84"}, "run_times": ["search for a layer's packing with the learned potential PET-MAD and D3(BJ), 6 runs (135 to 285 atoms): 2 to 871 s each on 32 vCPUs (AMD EPYC).", "r²SCAN+rVV10 relaxation, with the learned potential PET-MAD choosing the steps, 3 runs (105 to 213 atoms): 64 to 412 s each on 16 vCPUs (AMD EPYC, Intel Xeon).", "r²SCAN+rVV10 single point, with a search for lower electronic states, 8 runs (105 to 240 atoms): 41 to 261 s each on 16 vCPUs (AMD EPYC, Intel Xeon).", "anneals by molecular dynamics, and relaxations with a learned potential, and not DFT, 5 runs (132 to 240 atoms): 148 to 169 s each on one shared H100.", "r²SCAN+rVV10 start of a relaxation, with the learned potential PET-MAD choosing the steps, 25 runs (132 to 240 atoms): 32 to 538 s each on 16 vCPUs (AMD EPYC, Intel Xeon).", "r²SCAN+rVV10 relaxation of a molecule in the DFT code, with the learned potential PET-MAD choosing the steps (31 atoms): 51 s on 16 vCPUs (AMD EPYC).", "r²SCAN+rVV10 single point of a molecule in the DFT code, with a search for lower electronic states (31 atoms): 38 s on 16 vCPUs (AMD EPYC).", "r²SCAN+rVV10 relaxation of a molecule in the DFT code, with the learned potential PET-MAD choosing the steps (4 atoms): 18 s on 8 vCPUs (AMD EPYC).", "r²SCAN+rVV10 single point of a molecule in the DFT code, with a search for lower electronic states (4 atoms): 56 s on 8 vCPUs (Intel Xeon).", "search for a layer's weakest molecule with the learned potential PET-MAD and D3(BJ) (255 atoms): 233 s on 16 vCPUs (AMD EPYC).", "rev-vdW-DF2 single point, with a search for lower electronic states, 6 runs (105 to 240 atoms): 76 to 161 s each on 16 vCPUs (AMD EPYC, Intel Xeon).", "optB88-vdW single point, with a search for lower electronic states, 6 runs (105 to 240 atoms): 39 to 163 s each on 16 vCPUs (AMD EPYC, Intel Xeon).", "HSE06-D3(BJ) single point, with a search for lower electronic states, 6 runs (105 to 240 atoms): 157 to 654 s each on 16 vCPUs (AMD EPYC, Intel Xeon).", "ωB97M-V single point, with a search for lower electronic states, 6 runs (105 to 240 atoms): 675 to 3,335 s each on 16 vCPUs (AMD EPYC, Intel Xeon).", "rev-vdW-DF2 single point of a molecule in the DFT code, with a search for lower electronic states (31 atoms): 36 s on 16 vCPUs (AMD EPYC).", "optB88-vdW single point of a molecule in the DFT code, with a search for lower electronic states (31 atoms): 35 s on 16 vCPUs (AMD EPYC).", "HSE06-D3(BJ) single point of a molecule in the DFT code, with a search for lower electronic states (31 atoms): 87 s on 16 vCPUs (AMD EPYC).", "ωB97M-V single point of a molecule in the DFT code, with a search for lower electronic states (31 atoms): 124 s on 16 vCPUs (AMD EPYC).", "rev-vdW-DF2 single point of a molecule in the DFT code, with a search for lower electronic states (4 atoms): 14 s on 8 vCPUs (AMD EPYC).", "optB88-vdW single point of a molecule in the DFT code, with a search for lower electronic states (4 atoms): 14 s on 8 vCPUs (AMD EPYC).", "HSE06-D3(BJ) single point of a molecule in the DFT code, with a search for lower electronic states (4 atoms): 13 s on 8 vCPUs (AMD EPYC).", "ωB97M-V single point of a molecule in the DFT code, with a search for lower electronic states (4 atoms): 34 s on 8 vCPUs (AMD EPYC)."]}